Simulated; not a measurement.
{"property": "core-level binding energies and their shifts (XPS)", "surface": "bare α-Al₂O₃(1-102)", "species": "HBr (hydrogen bromide), after a reaction on the surface. It is split into Br (bonded to the surface's Al) and H (bonded to the surface's O). Within the adsorbate 1 Br–H bond opened.", "structure_from": "r²SCAN+rVV10 in our DFT code relaxed it, after a search with a learned potential. That search was for the whole adsorbate and met this product on the way, so other products may lie lower, and the barrier to it wasn't calculated. In that functional it lies at -2.05 eV from the clean slab and the free adsorbate.", "series": ["Core levels of the products of the adsorption of the hydrogen halides on bare α-Al₂O₃(1-102), changing the halogen", "Core levels of the products of the adsorption of HBr on bare Al₂O₃, changing its form and face", "Core levels of the products of the adsorption of HBr on α-Al₂O₃(1-102), changing how the surface is ended"], "slab": "The slab was cut from the bulk crystal, with 3 layers of five planes, of which the lowest is held. Its back is bare and relaxed. Here its cell has 90 O, 60 Al, Br and H in all, on 1.22 nm², which makes 0.82 of the added species per nm².", "definition": "A binding energy is the energy that takes one electron out of that atom's core shell, with the other electrons relaxed and the nuclei held, as in the main line of an X-ray photoelectron spectrum (XPS). It counts from the clean face's vacuum level, with the substrate's own lines held where they are on the clean face, as spectra are aligned in practice. A measured spectrum counts from the sample's Fermi level, and so lies several eV lower, so it's the distances between the lines here, the substrate's included, that compare with one. A shift is this line less the other, so that a positive one is a higher binding energy. Its initial-state part is the change in the depth of the shell's Kohn–Sham level without a hole, and its final-state part is the rest, which is negative where the hole is better screened. Satellites, multiplets and vibrations are left out.", "method": "Plane-wave PAW DFT in VASP 6.6.1, in r²SCAN, HSE06 and PBEsol, all on that one structure, with a cutoff of 450 eV, real-space projectors, Gaussian smearing of 0.05 eV, the Γ point, and the Coulomb kernel cut off across the vacuum. The PAW files are O, Al_GW, Br_GW and H. Each energy is the difference of two self-consistent total energies, with and without the hole (ΔSCF). The hole is spherical and has no spin, and the rest of the core is frozen. The runs have no spin. The electron leaves the slab. Our own classical correction turns the thin slab, with a hole in every cell, into a thick solid with one hole. It treats the hole as a charge in a layered dielectric (after Komsa and Pasquarello, Phys. Rev. Lett. 110, 095505, 2013), whose permittivity is the slab's own answer to a field in r²SCAN. With a hole the bands' fillings are held, with few or no empty bands, so VASP's warnings of too few bands and of their order are expected. The energy is minimised until a step gains under 3 meV, or for at most 16 steps (twice, if those still gain over 30), in PBEsol from the ground state's orbitals, and then in each other functional from the last one's. That aims at the state which grows out of the ground state, though where the hole pulls an empty level down, electrons can drift into it. Charges are Bader's, from critic2, and count the hole's own. They're only a rough guide to a shift, since a hole makes its atom's basin swell, and the border between two atoms of one element moves easily. So a species' gain of Bader electrons overstates what the hole draws from the slab, most of all where its atom is bonded to the surface. A bond here is a distance within about 0.4 Å of the sum of two covalent radii.", "scale": "The calculation gives only differences, so each functional is made to match one measured line of each element, which no shift depends on: Br 3d5/2 at 77.36 eV in HBr gas (as given by Beach, 1985); Al 2p3/2 at 72.7 eV from the Fermi level in aluminium (as given by Preobrajenski et al., 2021), with HSE06 made to match r²SCAN on AlCl3 gas instead; O 1s at 539.9 eV in H2O gas (as given by Ozaki et al., 2016). ", "known_errors": "Our lab check was on OH, water and small molecules on oxides, half of them on TiO₂. r²SCAN missed 14 measured shifts between two lines of one element in one sample by 0.30 eV on average, or 11% of their mean size (HSE06 by 0.31 eV and PBEsol by 0.29 eV), and by 1.1 at most, and had the right sign in 14 of the 14 of 0.2 eV or more. It missed 4 distances between lines of unlike elements by 0.34 eV on average, or 0.16% (HSE06 by 0.26 eV and PBEsol by 0.53 eV), and by 0.5 at most. That met our own marks. It had no case like this one, with such a species on this sort of substrate, so these values' errors may be larger. The scale of Al is set in a metallic crystal, and carries over to other materials less well. On such scales r²SCAN's binding energies of gases were off from measurements by -0.1 to +0.1 eV for Sn, -1.2 to -0.3 eV for Ti, -1.1 to -0.3 eV for Cr, +0.3 to +0.4 eV for Fe and +0.2 to +0.9 eV for Co (at most 0.3%), and no other element was tested. A distance between such a line and another element's has that error too, and shifts between like compounds should be surer. On the molecules by which we chose the PAW files, r²SCAN's shifts differed on average from those of all-electron PySCF, whose whole core relaxes, by 0.08 eV for Br (3%; 4 molecules; 0.01 eV in the final-state part alone), 0.15 eV for Al (6%; 6 molecules; 0.09 eV in the final-state part alone) and 0.03 eV for O (2%; 8 molecules; 0.05 eV in the final-state part alone). In tests on a few insulators and semiconductors, a line moved by 0.03 eV on average and 0.16 at most with the holes twice as far apart, at the same coverage (21 holes, in PBEsol); by 0.03 eV on average and 0.10 at most with a thicker slab (9 holes, in PBEsol); by 0.01 eV on average and 0.08 at most with a finer k-mesh (15 holes, in PBEsol); by 0.03 eV on average and 0.13 at most with a cutoff of 600 eV and exact projectors (9 holes, in r²SCAN). Between our thin slabs of one compound, the distance of the substrate's own lines from each other varies by up to about 0.4 eV (0.7 in SrTiO₃). No shift of a surface species from a free molecule was checked against measurements, and such a one also has the error of the face's vacuum level. The lines are for this coverage, and include the field of the species in the other cells. In three PBEsol tests outside metals, a quarter of the coverage moved a line by 0.14 to 0.37 eV, or 14 to 27% of the species' change to the vacuum level. A line also depends on its structure: bonds 0.02 Å shorter moved one molecule's Hf 4f by 0.22 eV.", "substrate": {"about": "Its own lines are of a hole on one atom near the clean slab's middle, which is only 4 Å under its outermost atoms, moved by their initial-state shifts to the mean of that element's atoms there.", "binding_energy_eV": {"Al 2p3/2": {"r²SCAN": 79.17, "HSE06": 79.05, "PBEsol": 78.95}, "O 1s": {"r²SCAN": 536.02, "HSE06": 535.91, "PBEsol": 536.13}}, "standard_deviation_of_those_atoms'_levels_in_r²SCAN_eV": {"Al": 0.0, "O": 0.06}, "electronic_permittivity_in_the_slab's_middle_in_r²SCAN": 3.1, "change_of_the_vacuum_level_from_the_clean_face's_in_r²SCAN_eV": 0.54}, "lines": [{"line": "Br 3d5/2", "atom": "Br1", "which_is": "Br, bonded to Al of the surface", "atoms_like_it_with_itself": 1, "bond_lengths_ang": {"surface Al": [2.41]}, "hydrogen_bonds": ["accepted from O, 2.16 Å from the H"], "height_over_the_clean_face's_outermost_heavy_atom_ang": 2.1, "binding_energy_eV": {"r²SCAN": 73.82, "HSE06": 73.78, "PBEsol": 73.9}, "shifts": [{"from": "free HBr's Br bonded to H", "eV": {"r²SCAN": -3.54, "HSE06": -3.58, "PBEsol": -3.46}, "initial-state_part_in_r²SCAN_eV": -1.7, "final-state_part_in_r²SCAN_eV": -1.84}], "in_r²SCAN": {"bader_charge_without_and_with_the_hole_e": [-0.78, 0.04], "species'_gain_of_bader_electrons_with_the_hole": 0.18, "correction_for_the_hole's_images_already_included_eV": 2.91}}, {"line": "Al 2p3/2", "atom": "Al2", "which_is": "surface Al bonded to 5 O, and to Br of the species", "atoms_like_it_with_itself": 1, "bond_lengths_ang": {"O": [1.78, 1.83, 2.02, 2.09, 2.17], "species Br": [2.41]}, "height_over_the_clean_face's_outermost_heavy_atom_ang": -0.1, "binding_energy_eV": {"r²SCAN": 79.21, "HSE06": 79.13, "PBEsol": 78.99}, "shifts": [{"from": "the substrate's own line", "eV": {"r²SCAN": 0.04, "HSE06": 0.08, "PBEsol": 0.04}, "initial-state_part_in_r²SCAN_eV": 0.0, "final-state_part_in_r²SCAN_eV": 0.04}], "in_r²SCAN": {"bader_charge_without_and_with_the_hole_e": [2.48, 2.78], "correction_for_the_hole's_images_already_included_eV": 2.67}}, {"line": "O 1s", "atom": "O3", "which_is": "surface O bonded to H and 3 Al", "atoms_like_it_with_itself": 1, "bond_lengths_ang": {"H": [0.99], "Al": [1.85, 1.97, 2.17]}, "hydrogen_bonds": ["donated to Br, 2.16 Å from the H"], "height_over_the_clean_face's_outermost_heavy_atom_ang": 0.1, "binding_energy_eV": {"r²SCAN": 537.7, "HSE06": 537.63, "PBEsol": 537.7}, "shifts": [{"from": "the substrate's own line", "eV": {"r²SCAN": 1.69, "HSE06": 1.72, "PBEsol": 1.58}, "initial-state_part_in_r²SCAN_eV": 1.32, "final-state_part_in_r²SCAN_eV": 0.37}], "in_r²SCAN": {"bader_charge_without_and_with_the_hole_e": [-1.54, -0.94], "correction_for_the_hole's_images_already_included_eV": 2.67}}], "agreement_of_the_functionals": {"shifts_whose_sign_they_agree_on": 2, "shifts_whose_sign_they_disagree_on": 0, "other_shifts_within_0.1_eV_of_zero_in_one_or_more": 1, "their_mean_span": "0.10 eV, or 6% of the shifts' mean size"}, "clean_face's_top_atoms'_binding_energies_in_r²SCAN_eV": ["O bonded to 3 Al, 0.0 Å deep: 535.25", "Al bonded to 5 O, 0.4 Å deep: 79.54", "O bonded to 4 Al, 0.9 Å deep: 536.36", "Al bonded to 6 O, 1.7 Å deep: 79.37", "O bonded to 4 Al, 2.1 Å deep: 536.14"], "structure": {"about": "In Å, with z along the outward normal. The atoms with lines are numbered, and the rest of the species and the slab's nearest atoms follow.", "cell_ang": [[10.798, 0.0, 0.0], [0.674, 11.272, 0.0], [0.0, 0.0, 22.0]], "atoms": ["Br1 0.00 0.00 0.00", "Al2 -1.00 0.33 -2.17", "O3 2.34 -0.45 -1.97", "H 1.67 -0.56 -1.25", "O -1.93 1.84 -2.10", "O -2.41 -0.83 -2.10", "Al 3.20 -1.99 -2.55", "Al 2.50 1.43 -2.53", "O 0.66 1.12 -3.01", "O -0.13 -1.37 -3.01", "O -1.72 0.27 -4.21", "Al 1.26 -0.51 -3.85", "O 2.84 0.68 -4.20", "O 4.21 1.44 -2.11", "Al -1.92 -1.60 -3.76", "O 1.82 -3.07 -2.10", "O 2.43 -1.93 -4.22", "O 4.77 -1.11 -3.02", "Al -2.81 1.68 -3.76", "Al 4.67 0.59 -3.78", "Al 0.47 2.83 -3.79", "Al -1.68 3.60 -2.50", "O -1.33 2.97 -4.23", "Al -4.11 -0.92 -2.50", "O -4.35 0.89 -3.01", "O 0.05 3.68 -2.11", "Al 0.07 -3.16 -2.49"]}, "run_times": ["the ground state of a slab in VASP, in PBEsol and then r²SCAN and then HSE06, with its answer to a field (152 atoms): 1,301 s on 16 vCPUs (AMD EPYC).", "a core hole of a slab in VASP, in PBEsol and then r²SCAN and then HSE06, 3 runs (152 atoms): 604 to 711 s each on 16 vCPUs (AMD EPYC, Intel Xeon)."]}